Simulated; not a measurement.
{"formula": "Zr3Pd2Zn7", "space_group": "R-3m", "property": "Bader charges", "method": {"name": "r²SCAN, with Bader's analysis of the density", "program": "our DFT code", "known_error": "In our tests on over 100 crystals, our DFT code's and VASP's mean charges of an element differed by 0.01 e in the median, and by about 0.3 e at most, in perchlorates, where our DFT code's match a calculation with all the electrons."}, "notes": ["Sites are numbered by element in the order of the structure's list, and are given only where an element's atoms differ by 0.05 e or more.", "A Bader charge is not an oxidation state: in a salt it's usually smaller, and in an alloy it also counts how the atoms share the space.", "Our own script averages the atoms' charges, and gives any maximum of the density on a bond between two like atoms of a non-metal or metalloid to those atoms.", "Electrons between the atoms, as in an electride, count as an atom's unless the density has a maximum there.", "The remaining notes are on the crystal's structure and ground state.", "r²SCAN can give a metal moments that are too large, or that the real one lacks, and can choose the wrong order."], "structure": {"cell": {"a": 5.153, "c": 25.343}, "sites": [["Zr", "3a", 0, 0, 0], ["Zr", "6c", 0, 0, 0.1451], ["Pd", "6c", 0, 0, 0.3344], ["Zn", "3b", 0, 0, 0.5], ["Zn", "18h", 0.1644, 0.8356, 0.2495]], "relaxed_in": "r²SCAN", "starting_structure": "a calculated one from the Alexandria database"}, "values": {"mean_charges_e": {"Zr": 1.29, "Pd": -0.87, "Zn": -0.3}, "charges_of_unlike_sites_e": {"Zr1": 1.6, "Zr2": 1.13, "Zn1": -0.56, "Zn2": -0.26}, "mean_basin_volumes_Å3": {"Zr": 16.8, "Pd": 18.7, "Zn": 15.2}}, "ground_state": {"method": "r²SCAN", "program": "our DFT code", "energy_above_hull_meV_per_atom": 45, "magnetic_order": "ferromagnetic"}, "run_times": {"this_property": ["Our DFT code, r²SCAN single point with Bader charges (12 atoms, 784 k-points, spin-polarised): 72 s on 16 vCPUs (Intel Xeon)."]}}